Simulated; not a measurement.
{"formula": "Ga(NH3)2Cl3", "space_group": "C2/m", "property": "orbital make-up of the electronic states", "method": {"name": "r²SCAN+rVV10, with Löwdin's projections of the states", "program": "our DFT code", "known_error": "In our tests on 61 crystals, our DFT code and VASP agreed within 0.05 eV on a centre and 1 point on a share nine times in ten, but another choice of orbitals often changes a share by 10 to 60% of itself, and typically moves a centre by 0.1 eV, or by 0.3 for an early metal's d and 0.7 for a metal's p."}, "notes": ["Our DFT code projects the states on free atoms' orbitals, made orthogonal by Löwdin's method, and our own script averages over energy, so counts and shares are approximate.", "A shell's centre is the mean energy of the middle 80% of its filled states, over all its element's atoms, and its marks are the means around their 10% and 90% points. Its count includes its share of the bonds, so a formally empty shell has one too.", "What a shell has below the lowest energy that is counted, as in the 2s bands of N, O and F, is left out, so its count can be short.", "Energies are from the valence-band top, and states are counted down to −12 eV, or −17 for Ga 4s. A shell may have gaps between its marks, so its centre is a mean and needn't be a level. Weight in a distant band can pull a mark far out, and the centre too.", "The shares of the highest filled and the lowest empty state are means over any states that are degenerate with them. Those within 0.3 eV can differ, since a flatter band nearby can outweigh that state.", "The rest of the states lies in shells that aren't named, such as most elements' outer s, or in no orbital, as between the atoms.", "The remaining notes are on the crystal's structure and ground state.", "The gap in r²SCAN+rVV10 is typically 20 to 30% too narrow, by our tests."], "structure": {"cell": {"a": 10.892, "b": 4.943, "c": 7.371, "beta": 132.12}, "sites": [["Ga", "2a", 0, 0, 0], ["N", "4i", 0.0032, 0, 0.7318], ["H", "4i", 0.1139, 0, 0.4356], ["H", "8j", 0.0637, 0.1676, 0.7441], ["Cl", "2b", 0, 0.5, 0], ["Cl", "4i", 0.2901, 0, 0.2879]], "relaxed_in": "r²SCAN+rVV10", "starting_structure": "a calculated one, made by putting other elements into a structure from the Materials Project or the Crystallography Open Database and relaxing it with the learned potential PET-OMat"}, "values": {"filled_shells": {"Ga 4s": {"electrons_per_atom": 0.7, "centre_eV": -6.79, "lower_mark_eV": -14.0, "upper_mark_eV": -5.3}, "Ga 4p": {"electrons_per_atom": 0.9, "centre_eV": -3.19, "lower_mark_eV": -5.0, "upper_mark_eV": -1.8}, "N 2p": {"electrons_per_atom": 4.2, "centre_eV": -5.79, "lower_mark_eV": -6.8, "upper_mark_eV": -2.0}, "H 1s": {"electrons_per_atom": 0.4, "centre_eV": -6.63, "lower_mark_eV": -6.8, "upper_mark_eV": -4.7}, "Cl 3p": {"electrons_per_atom": 5.5, "centre_eV": -1.22, "lower_mark_eV": -3.1, "upper_mark_eV": -0.4}}, "shares_within_0.3_eV_of_the_valence_band_top_percent": {"Cl 3p": 97, "N 2p": 2}, "shares_within_0.3_eV_of_the_conduction_band_bottom_percent": {"Ga 4s": 50, "N 2p": 13, "Cl 3p": 10, "H 1s": 4, "Ga 4p": 1, "the rest": 22}, "shares_of_the_highest_filled_state_percent": {"Cl 3p": 99, "N 2p": 1}, "shares_of_the_lowest_empty_state_percent": {"Ga 4s": 50, "N 2p": 12, "Cl 3p": 9, "H 1s": 5, "the rest": 24}}, "ground_state": {"method": "r²SCAN+rVV10", "program": "our DFT code", "energy_above_hull_meV_per_atom": 19, "magnetic_order": "none"}, "run_times": {"this_property": ["Our DFT code, r²SCAN+rVV10 single point with density of states (12 atoms, 6×6×6 k-mesh, 13×13×13 k-mesh for the density of states): 27 s on 16 vCPUs (Intel Xeon)."]}}